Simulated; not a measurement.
{"formula": "CdScNpO6", "space_group": "P-31c", "property": "relaxed structure and formation energy", "method": {"name": "r²SCAN", "program": "dft", "known_error": "On compounds of Pa to Cm in our tests, with or without rVV10, it missed over 50 measured formation enthalpies by 0.07 to 0.08 eV per atom and 147 volumes by 2.2% on average."}, "notes": ["A learned potential took the relaxation's first steps, and DFT finished it. No distortion of lower symmetry was looked for, except any that an order of spins or orbitals brings, so the crystal may be unstable against one.", "The values with spin–orbit coupling rest on a further run, with no atom moved. All the others leave it out. With Pa to Cm we haven't tested the coupling's effect on the formation energy against measurement, and it can differ much between functionals and between programs.", "The hull is built from a list of measured and predicted phases of these elements, in the same method. Most of those were relaxed by a learned potential and then loosely by DFT, which in a few left the potential's cell as it was.", "In our tests the cohesive energies of 22 transition metals missed by 0.4 eV per atom on average, and a compound carries its elements' errors in proportion.", "In our tests the cohesive energies of Th to Cm missed by up to 1 eV per atom.", "Our list of phases has no other structure of this formula, so none was compared.", "Neptunium has no stable isotope, so this crystal is radioactive.", "Where empty 5f levels set the gap, that in r²SCAN can be far narrower than a hybrid functional's, and we haven't tested it against measurement.", "With spin–orbit coupling a gap in r²SCAN is usually too narrow, so it needn't be nearer the real one than the gap without."], "structure": {"cell": {"a": 5.508, "c": 9.25}, "sites": [["Cd", "2b", 0, 0, 0], ["Sc", "2c", "1/3", "2/3", 0.25], ["Np", "2d", "2/3", "1/3", 0.25], ["O", "12i", 0.0123, 0.3635, 0.6374]], "relaxed_in": "r²SCAN", "before_relaxation": {"source": "a calculated one from the Alexandria database", "space_group": "P-31c", "cell": {"a": 5.551, "c": 9.459}, "sites": [["Cd", "2b", 0, 0, 0], ["Sc", "2c", "1/3", "2/3", 0.25], ["Np", "2d", "2/3", "1/3", 0.25], ["O", "12i", 0.0126, 0.3649, 0.6384]]}}, "values": {"formation_energy_eV_per_atom": -2.648, "energy_above_hull_meV_per_atom": 77, "cohesive_energy_eV_per_atom": 5.59, "band_gap_eV": 1.23, "gap_is_direct": false, "least_direct_gap_eV": 1.27, "density_g_per_cm3": 6.7, "volume_Å3_per_atom": 13.5, "magnetic_order": "none", "formation_energy_with_spin_orbit_eV_per_atom": -2.692, "band_gap_with_spin_orbit_eV": 1.0, "least_direct_gap_with_spin_orbit_eV": 1.07, "dimensions_of_bonding": 3, "is_polar": false, "nearest_neighbours_Å": {"Np–O": 2.01, "Sc–O": 2.1, "Cd–O": 2.34}, "neighbours": {"Cd": "6 O at 2.34 Å [CdO₆ octahedron, angles 87 to 93°]", "Sc": "6 O at 2.10 Å [ScO₆ octahedron, angles 77 to 98°]", "Np": "6 O at 2.01 Å [NpO₆ octahedron, angles 81 to 96°]", "O": "1 Np at 2.01 Å, 1 Sc at 2.10 Å and 1 Cd at 2.34 Å"}, "shortest_distances_of_other_pairs_Å": {"Sc–Np": 3.18, "Cd–Sc": 3.93, "Cd–Np": 3.93}, "lowest_mixture_of_other_formulas": [{"formula": "CdNpO4", "space_group": "Cmmm", "share_of_atoms": 0.667, "formation_energy_eV_per_atom": -2.478, "structure_is_by_analogy": true}, {"formula": "Sc2O3", "space_group": "Ia-3", "share_of_atoms": 0.278, "formation_energy_eV_per_atom": -3.857, "structure_is_from": "the Materials Project"}, {"formula": "O2", "space_group": "C2/m", "share_of_atoms": 0.056, "formation_energy_eV_per_atom": -0.028, "structure_is_from": "the Materials Project"}], "energy_above_that_mixture_meV_per_atom": 77}, "notes_on_the_results": {"notes": ["Through its 6 O, Cd shares corners with 6 Sc and 6 Np. Through its 6 O, Sc shares edges with 3 Np, and corners with 6 Cd. Through its 6 O, Np shares edges with 3 Sc, and corners with 6 Cd.", "The formation energy is relative to hcp Cd, hcp Sc (ferromagnetic in r²SCAN, unlike the real metal; the moments lower that metal by about 40 meV per Sc atom), α-Np and O₂ molecules.", "No moments survive from a start with parallel spins.", "The band gap is indirect, from M to Γ. The least direct gap lies at M."]}, "run_times": {"relaxation_and_ground_state": ["The learned potential PET-OMat, first guess at the structure, which DFT may not use (18 atoms): 11 s on 4 vCPUs (AMD EPYC).", "r²SCAN single point, 3 runs (18 atoms): from 11 s (24 k-points) to 65 s (48 k-points, spin-polarised) on 4 vCPUs (Intel Xeon), summing to 1.8 min.", "r²SCAN single point (18 atoms, 48 k-points, spin-polarised): 46 s on 16 vCPUs (Intel Xeon).", "r²SCAN relaxation (18 atoms, 48 k-points, 4 steps): 59 s on 4 vCPUs (Intel Xeon).", "r²SCAN single point with band energies (18 atoms, 48 k-points, bands at 52 k-points): 5 s on 16 vCPUs (AMD EPYC).", "r²SCAN single point with band energies (18 atoms, 48 k-points, bands at 9 k-points): 20 s on 4 vCPUs (Intel Xeon).", "r²SCAN+SOC single point with band energies, 2 runs (18 atoms, 24 k-points): 24 s (bands at 9 k-points) and 2.3 min (with a search for the band edges over many further k-points) on 16 vCPUs (AMD EPYC).", "Together these used 69 vCPU-minutes."]}}